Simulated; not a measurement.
{"formula": "KCa2TcN4", "space_group": "Pmn2_1", "property": "spin–orbit splittings at the band edges", "method": {"name": "r²SCAN with spin–orbit coupling", "program": "dft", "known_error": "In our tests on 11 semiconductors with no atom heavier than tellurium, r²SCAN's split-off energies were typically 5% under the measured ones (in Carrier and Wei, arXiv:cond-mat/0403409), while its gaps are usually too narrow, and its spin splittings have had only one test against measurement (Sakano et al., arXiv:1205.3005)."}, "notes": ["The bands, and so the gap, were made self-consistent with spin–orbit coupling, with no atom moved.", "Coordinates of k are in the reciprocal axes of the conventional cell.", "The remaining notes are on the crystal's structure and ground state.", "One of its competing phases is an azide, and r²SCAN makes azides too stable beside N₂. So an azide can seem stable though the real one would release energy by giving off N₂.", "The gap in r²SCAN is typically 20 to 30% too narrow, by our tests."], "values": {"r²SCAN_gap_without_the_coupling_eV": 2.62, "r²SCAN_gap_with_the_coupling_eV": 2.61, "valence_top_at": "near k = (0.08, 0, 0)", "conduction_bottom_at": "near k = (0, 0.5, 0.42)", "valence_spin_splitting_meV": 1, "valence_spin_splitting_coefficient_α_eV_Å": "under 0.05", "conduction_spin_splitting_meV": 0}, "structure": {"cell": {"a": 8.42, "b": 5.829, "c": 5.627}, "sites": [["K", "2a", 0, 0.2173, 0], ["Ca", "4b", 0.248, 0.2962, 0.4872], ["Tc", "2a", 0, 0.8037, 0.4608], ["N", "2a", 0, 0.1092, 0.5103], ["N", "2a", 0, 0.7614, 0.1447], ["N", "4b", 0.1813, 0.6793, 0.5788]], "relaxed_in": "r²SCAN", "starting_structure": "a calculated one from the Alexandria database"}, "ground_state": {"method": "r²SCAN", "program": "dft", "energy_above_hull_meV_per_atom": 0, "magnetic_order": "none"}, "notes_on_the_results": {"notes": ["Without the coupling, neither edge is a threefold level that lies clear of the other bands, so no split-off energy is given.", "Spins at the valence edge: the band's two branches lie 1.3 meV apart. The edge lies 0.062 Å⁻¹ from Γ, where time reversal makes them meet, and under 1 meV higher than the band there. Near Γ they have no splitting that is linear in k, or one with a coefficient under 0.05 eV Å. The fit gives about 0.013, which is too small to be resolved here.", "Spins at the conduction edge: the band's two branches lie within 1 meV of each other. The edge lies 0.093 Å⁻¹ from the zone-boundary point k = (0, 0.5, 0.5), where time reversal makes them meet, and 15 meV lower than the band there. That is more than the splitting, so the edge has been moved by something else, and no linear coefficient describes it."]}, "run_times": {"this_property": ["r²SCAN+SOC single point with band energies (16 atoms, 36 k-points, with a search for the band edges over many further k-points): 82 s on 16 vCPUs (Intel Xeon)."]}}